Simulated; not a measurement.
{"formula": "WO3", "space_group": "Pbcn", "property": "electronic permittivity and Born charges", "method": {"name": "HSE06 perturbation theory, with the ions held, on the structure from r²SCAN", "program": "dft", "known_error": "In our tests of HSE06 on 19 crystals without moments, the electronic permittivity was typically 2% from the measured one, and at worst 35% too low."}, "notes": ["Those differ slightly, which adds to the error of any difference between the runs, and can by itself fail a check.", "The indices and the reflectance, at normal incidence, hold well below the gap and above the vibrations, and the polarisability is by Clausius and Mossotti's relation. A single permittivity is a mean over directions, and the single index and the reflectance follow from the mean electronic permittivity. The principal indices are listed lowest first, and the birefringence is their spread.", "Tensors have x along a and y in the plane of a and b, and a Born tensor is that of the atom at its site's listed position, with a row for each direction of the field. An element's sites are numbered in the structure's order.", "The structure's stability wasn't tested in HSE06.", "The values leave out spin–orbit coupling.", "The remaining notes are on the crystal's structure and ground state.", "A measured crystal that otherwise matches it is reported with a distortion to a lower symmetry, which the calculated one lacks.", "The gap in r²SCAN is typically 20 to 30% too narrow, by our tests."], "caution": "Some of these results are doubtful; see the notes after them.", "values": {"electronic_permittivity": 4.86, "refractive_index": 2.21, "principal_refractive_indices": [2.087, 2.178, 2.343], "birefringence": 0.256, "reflectance_below_the_gap": 0.141, "electronic_polarisability_Å3_per_formula_unit": 7.26, "electronic_permittivity_tensor": [[5.49, 0, 0], [0, 4.36, 0], [0, 0, 4.75]], "born_charges_e": [{"site": "W", "mean": 8.57, "tensor": [[10.07, 0.84, 1.07], [-0.56, 7.35, 0.17], [-0.75, 0.56, 8.28]]}, {"site": "O1", "mean": -3.29, "tensor": [[-7.5, 0.98, -0.88], [0.53, -1.11, 0.11], [-0.44, 0.09, -1.26]]}, {"site": "O2", "mean": -2.78, "tensor": [[-1.34, -0.13, 0.1], [0.06, -0.99, -0.37], [0.18, -0.76, -6.02]]}, {"site": "O3", "mean": -2.49, "tensor": [[-1.23, -0.17, 0.01], [-0.25, -5.24, -0.17], [-0.04, -0.51, -1.0]]}]}, "measured": ["Measured on WO3 (P21/c): electronic permittivity 5 (300 K).", "Measured on WO3 (P21/c): refractive index 2.3.", "Measured on WO3 (P21/c): refractive index 2.5 (single crystal, 298 K, mean of principal indices, modified Chaulnes method).", "Measured on WO3 (P21/c): size of the birefringence 0.42 (single crystal, 298 K, maximum birefringence, modified Chaulnes method)."], "structure": {"cell": {"a": 7.338, "b": 7.769, "c": 7.58}, "sites": [["W", "8d", 0.2482, 0.2181, 0.0279], ["O", "8d", 0.0004, 0.2206, 0.9655], ["O", "8d", 0.2144, 0.2424, 0.2594], ["O", "8d", 0.2181, 0.4948, 0.0122]], "relaxed_in": "r²SCAN", "starting_structure": "a calculated one from the Materials Project"}, "ground_state": {"method": "r²SCAN", "program": "dft", "energy_above_hull_meV_per_atom": 0, "magnetic_order": "none"}, "notes_on_the_results": {"notes": ["The field's k-mesh was a little too coarse. So HSE06's response is corrected by two thirds of the change that r²SCAN shows from that mesh to a converged one, since HSE06's electronic permittivity changed by about that share in our tests. Uncorrected, the mean electronic permittivity is 4.84."]}, "run_times": {"this_property": ["HSE06 single point (32 atoms, 3×3×3 k-mesh): 28 s on 16 vCPUs (AMD EPYC).", "HSE06 DFPT permittivity and Born charges with their ground state (32 atoms, 3×3×3 k-mesh): 15 min on 32 vCPUs (AMD EPYC).", "r²SCAN DFPT permittivity and Born charges with their ground state (32 atoms, 3×3×3 k-mesh): 96 s on 16 vCPUs (AMD EPYC).", "r²SCAN DFPT permittivity and Born charges with their ground state (32 atoms, 36 k-points, further k-points of its own for the field's response): 1.9 min on 16 vCPUs (AMD EPYC).", "Together these used 8.9 vCPU-hours."]}}